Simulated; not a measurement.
{"formula": "La4RhIrAu2", "space_group": "P2/m", "property": "Bader charges", "method": {"name": "r²SCAN, with Bader's analysis of the density", "program": "our DFT code", "known_error": "In our tests on over 100 crystals, our DFT code's and VASP's mean charges of an element differed by 0.01 e in the median, and by about 0.3 e at most, in perchlorates, where our DFT code's match a calculation with all the electrons."}, "notes": ["A Bader charge is not an oxidation state: in a salt it's usually smaller, and in an alloy it also counts how the atoms share the space.", "Our own script averages the atoms' charges, and gives any maximum of the density on a bond between two like atoms of a non-metal or metalloid to those atoms.", "Electrons between the atoms, as in an electride, count as an atom's unless the density has a maximum there.", "The values leave out spin–orbit coupling."], "values": {"mean_charges_e": {"La": 1.45, "Rh": -1.62, "Ir": -1.81, "Au": -1.19}, "mean_basin_volumes_Å3": {"La": 22.8, "Rh": 30.1, "Ir": 31.9, "Au": 34.7}}, "structure": {"cell": {"a": 7.302, "b": 4.227, "c": 7.62, "beta": 108.76}, "sites": [["La", "2m", 0.2614, 0, 0.7814], ["La", "2n", 0.2412, 0.5, 0.219], ["Rh", "1a", 0, 0, 0], ["Ir", "1e", 0.5, 0.5, 0], ["Au", "1f", 0, 0.5, 0.5], ["Au", "1g", 0.5, 0, 0.5]], "relaxed_in": "r²SCAN", "starting_structure": "a calculated one from the Alexandria database"}, "ground_state": {"method": "r²SCAN", "program": "our DFT code", "energy_above_hull_meV_per_atom": 38, "magnetic_order": "none"}, "run_times": {"this_property": ["Our DFT code, r²SCAN single point with Bader charges (8 atoms, 384 k-points): 15 s on 16 vCPUs (AMD EPYC)."]}}